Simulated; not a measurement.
{"formula": "Y5Os2O12", "space_group": "C2/m", "property": "Bader charges", "method": {"name": "r²SCAN, with Bader's analysis of the density", "program": "our DFT code", "known_error": "In our tests on over 100 crystals, our DFT code's and VASP's mean charges of an element differed by 0.01 e in the median, and by about 0.3 e at most, in perchlorates, where our DFT code's match a calculation with all the electrons."}, "notes": ["Sites are numbered by element in the order of the structure's list, and are given only where an element's atoms differ by 0.05 e or more.", "A Bader charge is not an oxidation state: in a salt it's usually smaller, and in an alloy it also counts how the atoms share the space.", "Our own script averages the atoms' charges, and gives any maximum of the density on a bond between two like atoms of a non-metal or metalloid to those atoms.", "The values leave out spin–orbit coupling.", "The remaining notes are on the crystal's structure and ground state.", "The magnetic orders were compared without spin–orbit coupling, which is strong on Os, and can change which is lowest.", "r²SCAN can choose the wrong magnetic order, or give one to a crystal that really has none."], "caution": "The crystal's structure or ground state is in some doubt; see the notes after the results.", "values": {"mean_charges_e": {"Y": 2.25, "Os": 2.08, "O": -1.28}, "charges_of_unlike_sites_e": {"Y1": 2.28, "Y2": 2.23, "Y3": 2.25, "O1": -1.09, "O2": -1.19, "O3": -1.45, "O4": -1.26}, "mean_basin_volumes_Å3": {"Y": 12.5, "Os": 10.7, "O": 13.7}}, "structure": {"cell": {"a": 12.459, "b": 5.627, "c": 7.448, "beta": 107.7}, "sites": [["Y", "2a", 0, 0, 0], ["Y", "4i", 0.302, 0, 0.1415], ["Y", "4i", 0.3118, 0, 0.6711], ["Os", "4h", 0, 0.2201, 0.5], ["O", "4i", 0.0008, 0, 0.2962], ["O", "4i", 0.4988, 0, 0.3257], ["O", "8j", 0.1533, 0.2517, 0.0734], ["O", "8j", 0.165, 0.2504, 0.5844]], "relaxed_in": "r²SCAN", "starting_structure": "a calculated one from the Open Quantum Materials Database"}, "ground_state": {"method": "r²SCAN", "program": "our DFT code", "energy_above_hull_meV_per_atom": 7, "magnetic_order": "antiferromagnetic"}, "notes_on_the_results": {"notes": ["The remaining notes are on the crystal's structure and ground state.", "Without a U, the gap in r²SCAN of a compound with moments on an open d shell can be several times too narrow."]}, "run_times": {"this_property": ["Our DFT code, r²SCAN single point with Bader charges (38 atoms, 90 k-points, spin-polarised): 2.3 min on 16 vCPUs (Intel Xeon)."]}}